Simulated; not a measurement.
{"formula": "Sc5NiIr4", "space_group": "P4/mmm", "property": "electric field gradients and quadrupole couplings", "method": {"name": "r²SCAN", "program": "our DFT code", "known_error": "These runs use our DFT code's usual PAW data, as the ground state did."}, "notes": ["The gradients are for atoms at rest. Vzz is the tensor's principal value of largest size. A coupling is the size of eQVzz/h, for the isotope's tabulated quadrupole moment Q (Stone, IAEA, INDC(NDS)-0833, 2021). A site's number counts its element's sites in the structure's order.", "Spin–orbit coupling is left out, which can move the gradients at and beside Ir. In our tests it moved some heavy elements' by next to nothing, and Bi's in Bi₂Se₃ by over half.", "The gradients are those of the magnetic state, whose order, uneven filling of the orbitals or slight distortion can give a site a gradient or an asymmetry that the structure's symmetry forbids. Where it makes a site's atoms differ, the largest is given. An NQR line leaves out the hyperfine field of that order, which would split it."], "caution": "Some of these results are doubtful; see the notes after them.", "values": {"sites": {"Sc1": {"Vzz_1e21_V_per_m2": -0.76, "asymmetry": 0.0, "isotope": "45Sc", "quadrupole_coupling_size_MHz": 4.03, "highest_NQR_line_MHz": 0.864}, "Sc2": {"Vzz_1e21_V_per_m2": -0.76, "asymmetry": 0.0, "isotope": "45Sc", "quadrupole_coupling_size_MHz": 4.04, "highest_NQR_line_MHz": 0.866}, "Sc3": {"Vzz_1e21_V_per_m2": -0.39, "asymmetry": 0.0, "isotope": "45Sc", "quadrupole_coupling_size_MHz": 2.08, "highest_NQR_line_MHz": 0.445}, "Ni": {"Vzz_1e21_V_per_m2": 0.45, "asymmetry": 0.0, "isotope": "61Ni", "quadrupole_coupling_size_MHz": 1.75, "highest_NQR_line_MHz": 0.877}, "Ir1": {"Vzz_1e21_V_per_m2": 8.39, "asymmetry": 0.0, "Vzz_axis": "along c", "isotope": "191Ir", "quadrupole_coupling_size_MHz": 166, "highest_NQR_line_MHz": 82.8}, "Ir2": {"Vzz_1e21_V_per_m2": 6.92, "asymmetry": 0.0, "Vzz_axis": "along c", "isotope": "191Ir", "quadrupole_coupling_size_MHz": 137, "highest_NQR_line_MHz": 68.3}}}, "structure": {"cell": {"a": 3.17, "c": 16.325}, "sites": [["Sc", "1a", 0, 0, 0], ["Sc", "2g", 0, 0, 0.2014], ["Sc", "2g", 0, 0, 0.4027], ["Ni", "1d", 0.5, 0.5, 0.5], ["Ir", "2h", 0.5, 0.5, 0.1008], ["Ir", "2h", 0.5, 0.5, 0.3032]], "relaxed_in": "r²SCAN", "starting_structure": "a calculated one from the Alexandria database"}, "ground_state": {"method": "r²SCAN", "program": "our DFT code", "energy_above_hull_meV_per_atom": 13, "magnetic_order": "antiferromagnetic"}, "notes_on_the_results": {"notes": ["At Ir1, a coarser mesh of k-points changes the gradient by 12%.", "At Ir2, a coarser mesh of k-points changes the gradient by 10%.", "By Löwdin's projections in our DFT code, Ir1's d orbitals hold 8.12 electrons, and dxy + dx²−y² − (dxz + dyz)/2 − dz² is −0.05, with z along the axis of Vzz; Ir2's d orbitals hold 8.13 electrons, and dxy + dx²−y² − (dxz + dyz)/2 − dz² is −0.05, with z along the axis of Vzz. These counts move charge from anions to cations, so they compare only between sites with like neighbours, and to about 0.03 electron. A positive imbalance makes Vzz more positive, but uneven p orbitals, which aren't counted, often outweigh it.", "The gradient at Ir1 and Ir2 is less sure than the known error says.", "The gradient at Ni is less sure than the known error says. In our repeats of gradients over 0.3 × 10²¹ V/m² that passed our other checks, our DFT code's and VASP's sizes differed by over a quarter at 17 of 48 sites of Ni, against 4% of the sites of most other elements.", "At Sc1, Sc2, Sc3 and Ni, a coarser mesh of k-points may change the gradient by up to a quarter, or by 0.04 × 10²¹ V/m² where it is small.", "The remaining notes are on the crystal's structure and ground state.", "DFT often gives a metal weak moments that the real one lacks, so this one's may not be real."]}, "run_times": {"this_property": ["Our DFT code, r²SCAN single point with electric field gradients (20 atoms, 578 k-points, spin-polarised): 3.1 min on 16 vCPUs (Intel Xeon).", "Our DFT code, r²SCAN single point with electric field gradients on a coarser k-mesh as a check (20 atoms, 256 k-points, spin-polarised): 9.1 min on 4 vCPUs (Intel Xeon).", "Our DFT code, r²SCAN single point (20 atoms, 256 k-points, spin-polarised): 81 s on 16 vCPUs (AMD EPYC).", "Together these used 1.8 vCPU-hours."]}}